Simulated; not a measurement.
{"subject": "Segregation of Cl in place of Co to the coincidence interface of B20 CoSi(001) with Ti-terminated TiN(111)", "series": ["Guests in place of Co at the coincidence interface of B20 CoSi(001) with Ti-terminated TiN(111), in which the guest changes", "Cl in place of Co at the interfaces of CoSi (B20), in which the other material or the faces that meet changes"], "method": "Plane-wave PAW r²SCAN, at a cutoff of 510 eV, with no spin–orbit coupling, zero-point energy or entropy. The periodic cell has 249 sites and one guest for every 1.15 nm² of the interface, 8.8 Å from its images. Its size is fixed, and its second interface, whose atoms are held, is 13.7 Å away across the CoSi. The learned potential PET-MAD proposed forms at the interface from 82 starts. r²SCAN relaxed 8 of those forms, mostly the likeliest to be lowest. The perfect crystal, in a cell of 128 sites, was searched likewise. Throughout, the perfect crystal included, the guest replaces one Co atom. It may prefer another sort of site, which isn't compared here. A guest beside a vacancy wasn't tried, and a large one may lie lower there. Nor was it tried on the sites of the TiN or inside that, where it may lie lower. Relaxations ran to 0.015 eV/Å, looser than the program's default, on 3 k-points with a Gaussian smearing of 0.25 eV. Each energy is a single point on 22 k-points, at a smearing of 0.15 eV, with a search for lower electronic states, extrapolated to no smearing. In those the program solves a few k-points and interpolates to the rest, which isn't its default, and the search's trials take a coarser mesh. The other cells' meshes are about as dense. The other methods are such single points on r²SCAN's lowest structures, scaled to their own volume of CoSi: PBEsol (480 eV, lengths × 1.0007) and RPBE (480 eV, lengths × 1.0174). Neighbours are an element's atoms up to 1.25 times as far as its nearest. A segregation energy is a form's energy less that of the guest's lowest form in the perfect crystal, so a negative one means that the interface binds it. The perfect crystal's lowest form was also relaxed in r²SCAN in a cell of 432 sites. That changes its lowest energy by -0.12 eV in r²SCAN, and the segregation energies count from there. PBEsol and RPBE take r²SCAN's change. Whether the guest would dissolve or precipitate isn't tested.", "known_errors": "In our tests on 6 cases at interfaces, twice the area moved the lowest segregation energy by 0.04 eV on average (8% of the mean size, and at most 0.11 eV), and the change in the work of separation by 0.07 eV on average (8% of the mean size, and at most 0.18 eV). Harder searches on other potentials found a form over 0.05 eV lower, in the bulk or at the interface, in none of 20 random cases, and on the faces in 4 of 20. None of those tests had a compound wire or SiO2. ", "lab_check": "Too few measurements could be compared to pass or fail our segregation energies at interfaces. Against the only one, a loosely measured enthalpy at Al's interface with Al₂O₃, r²SCAN bound the guest too weakly, by 57% of the measured size.", "clean_interface": {"method": "r²SCAN", "surface_cells_of_wire_and_partner": [6, 15], "angle_between_their_shortest_lattice_vectors_deg": 0.0, "wire_strain_percent": 0, "partner_principal_strains_percent": [1.5, -2.4], "wire_thickness_A": 13.7, "partner_thickness_A": 9.4, "wire_atoms_in_a_full_layer": 24, "wire_atoms_added_at_the_interface": 0, "wires_outer_layers": [{"atoms": 24, "spacing_from_the_partners_first_layer_A": 2.4}], "pairs_across_the_interface": {"Co-N": {"shortest_A": 3.25}, "Co-Ti": {"shortest_A": 2.31, "within_3.43_A": {"pairs_per_nm2": 25.2, "mean_A": 2.88}}, "Si-N": {"shortest_A": 3.25}, "Si-Ti": {"shortest_A": 2.39, "within_3.25_A": {"pairs_per_nm2": 22.6, "mean_A": 2.79}}}, "work_of_separation_J_m2": 3.92, "work_of_parting_one_layer_within_the_wire_J_m2": 3.14, "doubts": ["Some of these results are doubtful; see the notes after them."], "found_by": "learned potentials' searches over translations and the number of the wire's formula units, with the lowest forms relaxed in r²SCAN. The orientation and termination were chosen, and the interface was kept sharp.", "notes_on_the_results": {"doubts": ["It has an electronic state 0.20 eV a cell below the one in which it was relaxed."]}}, "doubts": ["Some of these results are doubtful; see the notes after them."], "in_the_perfect_crystal": [{"form": "in place of Co", "r²SCAN": {"site_without_the_guest": {"neighbours": "7 Si at a mean 2.35 Å and 6 Co at a mean 2.70 Å", "Voronoi_volume_A3": 10.5}, "guest_off_that_site_A": 0.72, "guest_to_neighbours_A": {"Si": [2.15, 2.29, 2.53, 2.53, 2.56], "Co": [2.17, 2.67]}, "guest_Voronoi_volume_A3": 12.0, "largest_move_of_the_host_A": 0.4, "guest_Bader_charge_e": -1.01, "guest_Hirshfeld_moment_muB": 0.0}, "PBEsol": {"guest_Hirshfeld_moment_muB": 0.0}, "RPBE": {"guest_Hirshfeld_moment_muB": 0.0}}], "at_the_interface": [{"form": "in place of Co, 0.4 Å from the plane", "such_places_per_nm2": 0.87, "r²SCAN": {"site_without_the_guest": {"neighbours": "5 Si at a mean 2.33 Å, 2 Ti at a mean 2.62 Å and 3 Co at a mean 2.66 Å", "Voronoi_volume_A3": 11.6}, "guest_off_that_site_A": 1.33, "guest_to_neighbours_A": {"Co": [2.11], "Ti": [2.29, 2.33, 2.34], "Si": [2.56, 2.58, 3.14]}, "guest_Voronoi_volume_A3": 13.8, "largest_move_of_the_host_A": 0.5, "guest_Bader_charge_e": -0.93, "guest_Hirshfeld_moment_muB": 0.01, "segregation_energy_eV": -3.94}, "PBEsol": {"guest_Hirshfeld_moment_muB": 0.0}, "RPBE": {"guest_Hirshfeld_moment_muB": 0.0}}, {"form": "in place of Co, 0.5 Å from the plane", "such_places_per_nm2": 0.87, "r²SCAN": {"site_without_the_guest": {"neighbours": "5 Si at a mean 2.33 Å, 2 Ti at a mean 2.61 Å and 3 Co at a mean 2.64 Å", "Voronoi_volume_A3": 11.6}, "guest_off_that_site_A": 1.04, "guest_to_neighbours_A": {"Si": [2.26, 2.73], "Ti": [2.28, 2.35, 2.36], "Co": [2.36], "N": [2.69]}, "guest_Voronoi_volume_A3": 13.2, "largest_move_of_the_host_A": 0.43, "guest_Bader_charge_e": -1.01, "guest_Hirshfeld_moment_muB": 0.0, "segregation_energy_eV": -3.8}}, {"form": "in place of Co, 0.4 Å from the plane", "such_places_per_nm2": 0.87, "r²SCAN": {"site_without_the_guest": {"neighbours": "5 Si at a mean 2.30 Å, 2 Ti at a mean 2.58 Å and 3 Co at a mean 2.67 Å", "Voronoi_volume_A3": 11.5}, "guest_off_that_site_A": 0.91, "guest_to_neighbours_A": {"Ti": [2.3, 2.37, 2.38], "Si": [2.47, 2.56, 2.92, 2.92, 2.98], "Co": [2.85, 3.33, 3.49], "N": [3.05, 3.12, 3.25]}, "guest_Voronoi_volume_A3": 14.2, "largest_move_of_the_host_A": 1.02, "guest_Bader_charge_e": -0.94, "guest_Hirshfeld_moment_muB": 0.03, "segregation_energy_eV": -3.72}}, {"form": "off its site, 0.4 Å from the plane, with one Co site left empty 1.8 Å away", "such_places_per_nm2": 0.87, "r²SCAN": {"site_without_the_guest": {"neighbours": "6 Si at a mean 2.31 Å, 5 Co at a mean 2.69 Å and 2 Ti at a mean 3.26 Å", "Voronoi_volume_A3": 11.2}, "guest_off_that_site_A": 1.77, "guest_to_neighbours_A": {"Ti": [2.31, 2.33, 2.33], "Si": [2.72, 2.72, 2.78, 2.86], "N": [3.1, 3.15, 3.16], "Co": [3.15, 3.17, 3.2, 3.22, 3.24, 3.79]}, "guest_Voronoi_volume_A3": 15.0, "largest_move_of_the_host_A": 1.54, "guest_Bader_charge_e": -0.84, "guest_Hirshfeld_moment_muB": 0.0, "segregation_energy_eV": -3.7}}, {"form": "in place of Co, 0.3 Å from the plane", "such_places_per_nm2": 0.87, "r²SCAN": {"site_without_the_guest": {"neighbours": "5 Si at a mean 2.31 Å, 1 Ti at a mean 2.31 Å and 3 Co at a mean 2.62 Å", "Voronoi_volume_A3": 11.5}, "guest_off_that_site_A": 1.09, "guest_to_neighbours_A": {"Si": [2.26, 2.75], "Ti": [2.27, 2.3, 2.34], "Co": [2.51], "N": [3.04, 3.05, 3.05]}, "guest_Voronoi_volume_A3": 13.7, "largest_move_of_the_host_A": 0.28, "guest_Bader_charge_e": -0.98, "guest_Hirshfeld_moment_muB": 0.0, "segregation_energy_eV": -3.65}}, {"form": "in place of Co, 0.5 Å from the plane (the roomiest site)", "such_places_per_nm2": 0.87, "r²SCAN": {"site_without_the_guest": {"neighbours": "6 Si at a mean 2.40 Å, 5 Co at a mean 2.75 Å and 3 Ti at a mean 3.26 Å", "Voronoi_volume_A3": 12.3}, "guest_off_that_site_A": 1.26, "guest_to_neighbours_A": {"Co": [2.29], "Ti": [2.35, 2.37, 2.49], "Si": [2.46, 2.7, 2.71], "N": [3.07, 3.2, 3.37]}, "guest_Voronoi_volume_A3": 14.1, "largest_move_of_the_host_A": 0.46, "guest_Bader_charge_e": -0.88, "guest_Hirshfeld_moment_muB": 0.0, "segregation_energy_eV": -3.39}}], "lowest_form": {"segregation_energy_eV": {"r²SCAN": -3.94, "PBEsol": -3.67, "RPBE": -3.49}, "agreement": "The methods agree on the sign. In r²SCAN, PBEsol and RPBE the interface binds the guest. They span 0.45 eV, or 11% of the largest."}, "cohesion": {"method": "The cell is parted between its two materials by 13 Å of vacuum, with a dipole correction, and relaxed. The change in the work of separation is the guest's energy on the faces less that in its lowest form at the interface (Rice and Wang's measure), so a positive one strengthens it and a negative one embrittles it. This is ideal brittle parting, with no plasticity, and it matters only as far as the guest gathers there. r²SCAN relaxed 2 of the potential's forms on the faces. The two materials stay joined at the cell's second interface.", "lab_check": "This sort missed its lab check, of the sign of a guest's effect on adhesion. With the guest in the lowest form that counted on either face, r²SCAN (in some cases r²SCAN+rVV10) had the right sign in 12 of 13 cases where it lowers a measured adhesion, and in 6 of 11 where it raises one (3 of 11 before we found values on oxides' faces unsound, and stopped counting them). With the guest kept on the wire's face those were 9 of 13 and 9 of 11. Most of the measurements are loose, and a bare face can be far more reactive than a real one.", "doubts": ["Some of these results are doubtful; see the notes after them."], "with_the_guest_on_the_face_of_the_wire": {"form": "2.0 Å beyond the outermost plane of the face of CoSi, with one Co site left empty 2.7 Å away", "r²SCAN": {"site_without_the_guest": {"neighbours": "5 Si at a mean 2.30 Å and 3 Co at a mean 2.67 Å"}, "guest_off_that_site_A": 2.7, "guest_to_neighbours_A": {"Si": [2.1]}, "largest_move_of_the_host_A": 0.18, "guest_Bader_charge_e": -0.78, "guest_Hirshfeld_moment_muB": 0.01, "change_in_work_function_eV": 0.25, "segregation_energy_eV": -7.76}, "PBEsol": {"guest_Hirshfeld_moment_muB": 0.0}, "RPBE": {"guest_Hirshfeld_moment_muB": 0.01}, "change_in_work_of_separation_eV_per_guest": {"r²SCAN": -3.83, "PBEsol": -3.45, "RPBE": -3.76}, "at_this_coverage": {"r²SCAN": {"J_m2": -0.53, "percent_of_the_clean_work": -13.6}}, "agreement": "The methods agree on the sign. In r²SCAN, PBEsol and RPBE it lowers the work of this parting, which isn't the easiest. They span 0.38 eV, or 10% of the largest."}, "with_the_guest_on_the_face_of_the_other_material": {"form": "1.8 Å beyond the outermost plane of the face of TiN, with one Co site left empty on the other face", "r²SCAN": {"site_without_the_guest": {"neighbours": "5 Si at a mean 2.30 Å and 3 Co at a mean 2.67 Å"}, "guest_to_neighbours_A": {"Ti": [2.5, 2.5, 2.51], "N": [3.36, 3.36, 3.41]}, "largest_move_of_the_host_A": 0.17, "guest_Bader_charge_e": -0.81, "guest_Hirshfeld_moment_muB": 0.09, "change_in_work_function_eV": -0.09, "segregation_energy_eV": -9.38}, "PBEsol": {"guest_Hirshfeld_moment_muB": 0.07}, "RPBE": {"guest_Hirshfeld_moment_muB": 0.08}, "change_in_work_of_separation_eV_per_guest": {"r²SCAN": -5.44, "PBEsol": -5.27, "RPBE": -5.3}, "at_this_coverage": {"r²SCAN": {"J_m2": -0.76, "percent_of_the_clean_work": -19.3}}, "agreement": "The methods agree on the sign. In r²SCAN, PBEsol and RPBE it lowers the work of separation of the interface. They span 0.17 eV, or 3% of the largest."}, "notes_on_the_results": {"doubts": ["In r²SCAN, PBEsol and RPBE, on the faces, the cell without the guest is magnetic, and the guest can change its moments.", "The clean CoSi parts more easily within itself, so this isn't where the joint would break, and its own atoms may also gain by staying on the other face."]}}, "structure": {"about": "The lowest form at the interface, relaxed in r²SCAN, in Å, from the guest outwards. The interface is normal to z.", "cell": [[8.764, 0.0, 0.0], [-4.382, 13.147, 0.0], [-0.73, 0.115, 23.059]], "atoms": "Cl 0.00 0.00 0.00; Co 0.62 -1.22 -1.61; Ti 0.02 1.76 1.46; Ti -1.38 -1.05 1.56; Ti 1.49 -1.09 1.44; Si -2.05 -1.32 -0.77; Si 1.62 1.26 -1.56; N -1.43 0.77 2.54; N 1.50 0.72 2.55; Si 2.81 -1.16 -0.79; N 0.07 -2.00 2.58; Co -1.69 -0.21 -2.80; Si -2.95 1.05 -1.36; Co -0.90 -3.23 -0.72; Si -0.80 1.92 -2.81; Si -1.59 3.08 -0.60; Co 0.53 3.19 -1.43; Ti -2.91 1.67 1.30; Ti 2.97 1.64 1.47; Si 1.41 -3.31 -0.90; Si 0.54 -0.25 -3.68; Ti 0.05 -0.16 3.78; Co 3.67 0.98 -0.70; Si -0.80 -2.43 -2.90; Co 2.69 -0.20 -2.90; Ti 0.06 -3.77 1.44; N 0.04 3.41 2.62; N -2.89 -1.96 2.51; Si 2.81 3.26 -0.60; N 3.00 -1.93 2.55; Co 1.44 2.02 -3.73; Co 1.42 -2.40 -3.79; Ti 1.51 4.25 1.38; Ti -2.89 -0.17 3.73; Ti 4.45 -1.05 1.27; Ti -1.42 2.46 3.80; Si -3.03 -3.33 -1.56; Ti 1.50 2.47 3.80; Ti -1.43 4.28 1.56; Ti 2.98 -0.18 3.73; Ti -2.85 -3.72 1.29; Ti -1.41 -2.83 3.75; Ti 1.50 -2.80 3.79; Ti 2.94 -3.71 1.46; Co 3.73 -3.28 -0.68; Si 3.64 1.96 -2.87; N -4.33 0.71 2.53; Co -2.93 1.99 -3.69; N -2.88 3.34 2.62; Co -0.78 1.07 -4.97; Co -3.84 3.20 -1.42; Si 3.50 -2.48 -2.93; N 2.97 3.38 2.63; Co 4.81 -1.17 -1.74; Co -1.70 4.18 -2.68; N 0.05 1.58 5.04; N -1.42 -1.05 5.00; N 1.51 -1.04 5.00; Si -3.82 -0.24 -3.75; Co -2.95 -2.40 -3.78; N -1.42 -4.57 2.58; Si -1.63 -1.09 -5.07; Co -0.73 5.39 -0.53; Si 0.56 4.16 -3.55; N 1.51 -4.61 2.60; Co -1.65 -4.60 -2.82; Co 2.71 4.19 -2.72; Si -1.74 -5.38 -0.67; Co 0.53 -5.53 -1.31; Si 1.40 5.50 -1.21; Si 0.56 -4.63 -3.57; Si 2.74 -1.08 -5.09; Co 2.65 -4.56 -2.71; N -2.88 1.57 5.03; Co 0.49 -1.12 -5.92; N 2.97 1.58 5.04; Co -0.76 -3.33 -5.01; Si 1.37 1.11 -5.85; Si 2.81 -5.44 -0.59; Si -1.63 3.32 -4.97; Ti -4.33 4.20 1.42; Si -2.98 5.37 -0.97; N 0.05 -3.69 5.02; Ti -4.33 2.45 3.79; Co 3.61 1.09 -5.00; Ti 0.08 5.09 3.82; Ti 4.45 -2.81 3.72; Ti -1.42 0.69 6.28; Ti 1.52 0.70 6.27; Ti 0.04 -1.92 6.26; Si 2.76 3.33 -4.98; Ti 0.06 -5.45 3.82; Si -3.81 4.16 -3.55; Si -3.00 1.12 -5.85; N 1.50 5.97 2.58; Ti -1.38 -6.38 1.55; Ti 1.51 -6.39 1.38; N -1.40 6.01 2.63; Co 0.49 3.26 -5.84; N -1.40 4.21 5.08; N 4.44 -1.05 4.98; N 1.51 4.20 5.08; N -2.87 -3.69 5.01; N 4.44 -4.56 2.53; Si 1.36 -3.27 -5.88; N 2.99 -3.68 5.01; Si -0.85 6.31 -2.75; Ti -2.88 5.10 3.85; Co 3.60 -3.34 -5.02; Ti -2.85 -1.94 6.25; Ti 2.97 -1.94 6.21; Ti 0.06 3.34 6.34; Ti 2.98 -5.44 3.79; Co -0.77 5.45 -4.90; Si -3.02 -3.27 -5.88; Co -1.69 -0.21 -7.20; N 0.05 -0.22 7.44; Co 1.45 6.38 -3.65; Si -0.82 1.93 -7.20; Co 4.88 -5.52 -1.52; Si -1.64 -5.47 -5.01; Co -5.22 5.52 -0.52; Ti -4.34 0.71 6.27; Co 2.69 -0.21 -7.20; Si 4.91 -4.66 -3.66; Ti -2.87 3.32 6.32; Si -0.82 -2.45 -7.25; Co -3.87 3.26 -5.84; Ti 2.96 3.33 6.34; Co 4.88 -1.13 -5.94; N -4.31 5.93 2.65; Ti 4.43 -6.30 1.37; N -4.33 4.19 5.07; Si 2.72 -5.46 -4.99; Ti -1.42 -4.57 6.28; Ti 1.53 -4.56 6.26; Co -2.95 6.39 -3.64; N -2.87 -0.22 7.47; N 2.96 -0.18 7.45; N -1.42 2.43 7.53; N 1.52 2.44 7.52; Co 0.50 -5.50 -5.87; N 1.54 -2.77 7.42; Si 0.55 -0.27 -8.07; Si 1.37 5.50 -5.78; N -1.42 -2.82 7.48; N -1.42 -6.32 5.07; N 1.52 -6.31 5.06; Si 3.57 1.93 -7.20; Co 1.41 1.96 -8.05; Co -1.69 4.18 -7.11; Si 3.56 -2.45 -7.26; Si -3.01 5.50 -5.78; Co 1.42 -2.40 -8.12; Ti -5.80 5.07 3.82; Si -5.16 6.33 -2.75; Co 2.68 4.18 -7.11; Co -1.70 -4.59 -7.16; Ti 0.05 1.51 8.59; Ti -1.41 5.94 6.29; Co -2.96 1.98 -8.05; Ti 1.53 5.94 6.36; Ti 1.51 -1.03 8.65; Ti -1.40 -1.09 8.67; Ti 5.89 -5.43 3.80; Co 2.69 -4.59 -7.17; Ti 4.44 -4.56 6.27; Si -3.83 -0.27 -8.07; Co -5.14 5.45 -4.91; Co -2.97 -2.40 -8.13; Si 0.54 4.13 -7.97; N -4.34 2.39 7.51; N 0.05 5.05 7.55; N 4.44 -2.85 7.43; N 4.45 -6.32 5.06; Ti 0.09 -3.62 8.51; N 0.05 -5.43 7.49; Ti -2.90 1.48 8.68; Si 0.55 -4.63 -8.02; Ti 2.97 1.52 8.76; Co 4.87 -5.51 -5.87; Co -0.77 1.06 -9.35; N -2.84 5.12 7.52; Si -0.83 6.32 -7.17; Ti 4.42 -1.12 8.50; N 2.97 -5.39 7.47; Si -1.65 -1.09 -9.49; Ti -4.34 5.97 6.32; Si -3.82 4.14 -7.95; Ti -1.43 4.16 8.70; Ti 2.98 -3.60 8.67; Ti 1.51 4.21 8.79; Ti -2.87 -3.69 8.69; Si 2.74 -1.10 -9.49; Co -0.75 -3.32 -9.38; Co 3.62 1.05 -9.35; Si -1.65 3.30 -9.38; Si 2.74 3.29 -9.29; Co 1.41 6.38 -8.02; Si 1.37 1.11 -10.21; Co 0.50 -1.13 -10.31; Ti -4.27 4.17 8.56; Si 4.91 -4.64 -8.04; Co 3.61 -3.34 -9.40; Co -2.95 6.38 -8.02; Si -0.16 -0.04 10.67; Co 0.47 3.23 -10.18; Si -2.99 1.13 -10.22; Ti 1.53 -6.26 8.63; Co -0.78 5.44 -9.29; N -5.78 5.09 7.58; Co 0.60 -2.34 10.58; Si -5.21 6.32 -7.15; Si 1.40 -3.28 -10.28; Ti -1.39 -6.29 8.77; Co 0.74 2.23 10.71; Si -1.66 -5.46 -9.38; N 5.90 -5.44 7.53; Si 2.74 -5.47 -9.46; Co -3.88 3.27 -10.14; Co -3.68 -2.23 10.58; Co 4.86 -1.12 -10.35; Ti 4.40 -6.29 8.60; Si -1.52 2.13 11.24; Co -3.72 2.31 10.71; Si 1.33 5.50 -10.10; Si -4.55 0.09 10.65; Si -1.55 -2.33 11.26; Co 0.53 -5.51 -10.21; Si 2.84 -2.22 11.05; Co 1.98 -0.02 11.46; Si -0.32 -4.60 10.72; Co -2.39 -0.02 11.44; Si -0.14 4.34 10.85; Si -2.98 5.49 -10.13; Co -5.14 5.45 -9.25; Si 2.85 2.12 11.46; Si 5.72 -3.26 -10.27; Si 4.26 -4.55 10.65; Co 1.96 -4.46 11.34; Co 2.66 4.20 -11.32; Co -1.72 -4.58 -11.49; Co 0.81 6.44 10.74; Co -2.40 4.34 11.53; Si -4.77 4.34 10.88; Co 4.84 -5.55 -10.30; Si -1.53 6.45 11.03; Co -3.83 6.40 10.73; Si -5.20 6.31 -11.50"}, "notes_on_the_results": {"doubts": ["r²SCAN gives CoSi moments here that are probably that functional's error, and which have moved its values at such interfaces by up to about 30%. So the other methods are the better guide.", "In r²SCAN, at the interface, the cell without the guest is magnetic, which may be an artefact."]}, "run_times": ["relaxations with the learned potential PET-MAD, which propose the guest's sites, 3 runs (128 to 249 atoms): 131 to 1,002 s each on 16 vCPUs (AMD EPYC).", "r²SCAN relaxation, 3 runs (128 atoms): 131 to 250 s each on 8 vCPUs (AMD EPYC, Intel Xeon).", "r²SCAN single point, with a search for lower electronic states, in the DFT code, 12 runs (128 to 249 atoms): 32 to 314 s each on one H200.", "r²SCAN single point, with a search for lower electronic states, in the DFT code (128 atoms): 645 s on 16 vCPUs (AMD EPYC).", "PBEsol stresses of the perfect crystal, for its lattice, in the DFT code (8 atoms): 11 s on 16 vCPUs (AMD EPYC).", "PBEsol single point, with a search for lower electronic states, in the DFT code (128 atoms): 265 s on 16 vCPUs (AMD EPYC).", "PBEsol single point, with a search for lower electronic states, in the DFT code, 6 runs (128 to 249 atoms): 21 to 78 s each on one H200.", "RPBE stresses of the perfect crystal, for its lattice, in the DFT code (8 atoms): 11 s on 16 vCPUs (AMD EPYC).", "RPBE single point, with a search for lower electronic states, in the DFT code (128 atoms): 279 s on 16 vCPUs (AMD EPYC).", "RPBE single point, with a search for lower electronic states, in the DFT code (128 atoms): 24 s on one H100.", "r²SCAN relaxation, 6 runs (249 atoms): 16 to 68 s each on one H200.", "r²SCAN relaxation, 13 runs (249 atoms): 367 to 1,061 s each on 16 vCPUs (AMD EPYC, Intel Xeon).", "RPBE single point, with a search for lower electronic states, in the DFT code, 5 runs (249 atoms): 39 to 90 s each on one H200.", "r²SCAN single point, with a search for lower electronic states, in the DFT code, 3 runs (128 to 432 atoms): 53 to 236 s each on one H100.", "r²SCAN relaxation (432 atoms): 19 s on one H100."]}